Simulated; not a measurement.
{"property": "XPS core-level shifts at a defect", "host": "rock-salt MgO", "formula": "MgO", "space_group": "Fm-3m", "defect": "N on a site of O next to an interstitial H", "symbol": "N_O–H_i(0)", "charge": 0, "series": ["Core-level shifts of N in rock-salt MgO", "Core-level shifts of the host's atoms around a guest on a site of O next to an interstitial H in rock-salt MgO"], "method": "Every value is calculated by DFT, and not measured, in the plane-wave PAW program VASP 6.6.1. The cell has 160 sites, on a lattice from r²SCAN in our DFT code, with one mean-value k-point, a cutoff of 410 eV and the PAW files H, Mg_GW, N and O. The start is the lowest state of this charge in an earlier search of many sites, shapes and spins, in r²SCAN and HSE06. Its relaxation is in the meta-GGA r²SCAN, as a closed shell. That state's bonds, charges and core levels are used to choose at most three atoms, within 5.5 Å of the defect. On that structure, r²SCAN, the screened hybrid HSE06 and the GGA PBEsol give each one's binding energy as the difference of two total energies (ΔSCF), without and with a whole core hole. Its electron leaves the cell, the valence electrons relax, and the atoms and the other core electrons are held. The hole has no spin, and there is no spin–orbit coupling. Such an energy holds a constant of the PAW file, so only its shift is given, from a reference in the same supercell. Our own code aligns each cell with the perfect one by its far atoms' core levels, and takes out the potential of a charged defect's images, as Kumagai and Oba's point charges (Phys. Rev. B 89, 195205) in the crystal's calculated static permittivity. Bader charges are from critic2, with the smooth valence density summed in the whole density's basins, so they can differ from all-electron ones. The warm-ups start from neutral atoms' density, which in a charged cell draws a harmless warning from VASP's mixer (BRMIX).", "definitions": "A positive shift is to a higher binding energy. It's that between two peaks of one sample, with one Fermi level, in the limit of few defects. A defect that moves the Fermi level also moves all the peaks together, which isn't counted. A charged defect's own potential is counted, with no screening by free carriers or by a nearby defect of the other sign. The initial-state part is from the Kohn–Sham core level in the ground state, and the screening part is the rest, which is negative where the electrons screen the hole better than at the reference. The final state is the one that an SCF with a closed shell reached, and there are no satellites, widths or intensities. Few atoms lie beside a dilute defect, so a shift doesn't show that its peak could be seen. A small v is a vacancy.", "lab_check": "This method missed its lab check, whose mark was a mean miss of 25%. On 36 shifts of a host's atom with one or two known bonds changed, r²SCAN's mean miss was 0.63 eV, or 56% of the measured shifts' mean size (59% in HSE06 and 52% in PBEsol). Of the 34 that were measured at 0.3 eV or more, it gave 33 the right sign and 1 almost no shift, but it gave the smaller shift of Si–H in silicon the wrong sign. All are lines of O, C, Si, Ge or As, so no metal's line was checked, and none was measured at a lone defect in a bulk crystal. They are of the same bond at a surface, at an interface or in a film, where its strain, screening and charge differ. Our shift was too large in 13 of the 14 where our defect was charged (mostly O–H), and too small in 15 of the 22 where it was neutral. On 6 shifts between two forms of a guest, mostly in heavily doped or implanted samples, r²SCAN's mean miss was 2.55 eV (89%), with every sign right. Most of that miss is from two shifts in SiO₂ between forms of opposite charge, which it made about 2.5 times too large.", "known_error": "In our tests in r²SCAN, a cell about twice as large moved 35 shifts at 16 charged defects by a mean 0.02 eV (1.5% of their mean size) and at most 0.08, and 12 shifts at 6 neutral ones by a mean 0.04 eV (6%) and at most 0.15, at a deep defect in silicon. A cutoff of 600 eV with harder PAW files for the light elements moved 20 shifts by a mean 0.01 eV (0.7%). Like atoms' core levels in the perfect cells differ by up to 0.04 eV, and mostly by under 0.01, so a shift of under 0.1 eV means little. Searching 61 defects again, with three times the random moves, found a lower state at 7 of their 183 stable charges (4%).", "notes": ["H has no core level.", "In our test on one pair of gas molecules, the frozen core of this PAW file for Mg made the Mg 2p shift 13% larger than all-electron ΔSCF's in PySCF."], "lines": [{"line": "N 1s", "atom": "N2", "which": "the defect's own N", "neighbours_in_r²SCAN": "1 H at 1.01 Å and 6 Mg at 2.10 to 2.21 Å", "Bader_charge_in_r²SCAN_e": -1.87, "against": "the line of N_O(-1) in the same crystal", "shift_eV": {"r²SCAN": 2.91, "HSE06": 2.85, "PBEsol": 2.67}, "agreement_between_methods": "The three methods agree on the sign. They span 0.24 eV, or 9% of their mean size.", "parts_in_r²SCAN_eV": {"initial_state": 2.48, "screening": 0.43}, "alignment_and_images_included_in_r²SCAN_eV": 0.39, "reference_sites_in_r²SCAN": [{"neighbours": "6 Mg at 2.05 Å", "Bader_charge_e": -2.31}]}, {"line": "Mg 2p", "atom": "Mg4", "which": "the Mg whose bonds the defect changes most, or one of several such, which is on or near a site of its own, 1.9 Å from the nearest part of the defect", "neighbours_in_r²SCAN": "1 H at 1.86 Å, 5 O at 2.02 to 2.16 Å and 1 N at 2.21 Å", "Bader_charge_in_r²SCAN_e": 1.66, "against": "the line of Mg in the perfect crystal", "shift_eV": {"r²SCAN": -0.01, "HSE06": -0.01, "PBEsol": -0.01}, "agreement_between_methods": "The three methods agree that it's within 0.1 eV of zero. They span 0.00 eV.", "parts_in_r²SCAN_eV": {"initial_state": 0.07, "screening": -0.08}, "alignment_and_images_included_in_r²SCAN_eV": 0.01, "reference_sites_in_r²SCAN": [{"neighbours": "6 O at 2.10 Å", "Bader_charge_e": 1.67}]}, {"line": "O 1s", "atom": "O19", "which": "of the O at and around the defect, the one with the largest initial-state shift, which is on or near a site of its own, 3.7 Å from the nearest part of the defect", "neighbours_in_r²SCAN": "6 Mg at 2.02 to 2.12 Å", "Bader_charge_in_r²SCAN_e": -1.67, "against": "the line of O in the perfect crystal", "shift_eV": {"r²SCAN": 0.1, "HSE06": 0.1, "PBEsol": 0.1}, "agreement_between_methods": "The three methods agree that it's within 0.1 eV of zero. They span 0.00 eV, or 0% of their mean size.", "parts_in_r²SCAN_eV": {"initial_state": 0.08, "screening": 0.02}, "alignment_and_images_included_in_r²SCAN_eV": 0.01, "reference_sites_in_r²SCAN": [{"neighbours": "6 Mg at 2.10 Å", "Bader_charge_e": -1.67}]}], "structure_in_r²SCAN": {"shape": "One H lies between the sites, with 1 N at 1.01 Å, 3 Mg at 1.86 Å and 3 O at 2.22 to 2.23 Å. One N lies on a 6-fold site of O, with 1 H at 1.01 Å and 6 Mg at 2.10 to 2.21 Å. Those two atoms are 1.01 Å apart.", "largest_force_eV_per_Å": 0.02, "triplet_above_the_closed_shell_at_this_structure_and_k_point_eV": 6.03, "nearest_and_most_shifted_atoms": {"columns": "atom, x, y and z (Å from the defect's middle), Bader charge (e), and initial-state shift (eV; Mg 2p, N 1s and O 1s) from its own site in the perfect crystal, or for one of the defect's own atoms from its reference", "rows": ["H1 0.292 -0.292 0.293 +0.23 –", "N2 -0.292 0.293 -0.293 -1.87 +2.48", "Mg3 -0.352 0.353 1.913 +1.66 +0.07", "Mg4 -0.352 -1.913 -0.352 +1.66 +0.07", "Mg5 1.913 0.352 -0.353 +1.66 +0.07", "Mg6 -2.397 0.279 -0.280 +1.66 -0.14", "Mg7 -0.278 0.279 -2.397 +1.66 -0.14", "Mg8 -0.279 2.398 -0.279 +1.66 -0.13", "O9 1.808 0.300 1.809 -1.66 +0.01", "O10 -0.301 -1.809 1.809 -1.66 +0.01", "O11 1.809 -1.808 -0.300 -1.66 +0.01", "Mg12 1.799 -1.799 1.799 +1.67 +0.00", "O13 -2.397 0.288 -2.398 -1.67 -0.05", "O14 -0.287 2.398 -2.398 -1.67 -0.05", "O15 -2.398 2.399 -0.288 -1.67 -0.05", "O16 1.844 2.419 -0.297 -1.67 -0.02", "O17 -0.299 -3.935 -0.298 -1.67 +0.08", "O18 -0.299 0.299 3.935 -1.67 +0.08", "O19 3.935 0.299 -0.299 -1.67 +0.08"]}, "references": {"N_O(-1)": "One N lies on a 6-fold site of O, with 6 Mg at 2.05 Å."}, "primitive_cell_Å": ["2.1019 -2.1019 0.0000", "-2.1019 0.0000 -2.1019", "2.1019 2.1019 0.0000"], "supercell_matrix": [[1, 4, 5], [-1, -2, 3], [3, -2, -1]], "nearest_image_Å": 12.6}, "run_times": ["r²SCAN relaxation in VASP, with core levels and a triplet's single point, 2 runs (160 to 161 atoms): 329 to 410 s each on 16 vCPUs (AMD EPYC).", "r²SCAN relaxation of the perfect cell in VASP, with core levels and Bader charges (160 atoms): 262 s on 16 vCPUs (AMD EPYC).", "r²SCAN single point in VASP, and its Bader charges in critic2, 3 runs (160 to 161 atoms): 138 to 300 s each on 16 vCPUs (AMD EPYC).", "r²SCAN single points without a core hole and with each, in VASP, from a semilocal warm-up, 4 runs (160 to 161 atoms): 244 to 651 s each on 16 vCPUs (AMD EPYC, Intel Xeon).", "HSE06 single point without a core hole, in VASP, from a semilocal warm-up, 3 runs (160 to 161 atoms): 462 to 905 s each on 16 vCPUs (AMD EPYC).", "HSE06 single point with a core hole, in VASP, from a semilocal warm-up, 6 runs (160 to 161 atoms): 415 to 730 s each on 16 vCPUs (AMD EPYC).", "PBEsol single points without a core hole and with each, in VASP, from a semilocal warm-up, 4 runs (160 to 161 atoms): 115 to 173 s each on 16 vCPUs (AMD EPYC).", "PBEsol single point without a core hole, in VASP, from a semilocal warm-up (160 atoms): 59 s on 16 vCPUs (AMD EPYC)."]}